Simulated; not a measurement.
{"formula": "BaAuF6", "space_group": "C2/m", "property": "lattice thermal conductivity", "of": {"temperature_K": 300}, "method": {"name": "harmonic phonons by finite displacements in r²SCAN", "program": "Our DFT code for the forces and phonopy 4.13 for the interpolation, with our own scripts for the force constants and sums", "known_error": "In our tests of r²SCAN, 11 of 136 crystals with a measured structure had an imaginary mode, and in 7 crystals whose lowest mode was at 20i to 73i cm⁻¹, VASP's lay within 9 cm⁻¹ of it."}, "notes": ["Wavevectors q are in the reciprocal axes of the conventional cell.", "The values leave out spin–orbit coupling.", "The remaining notes are on the crystal's structure and ground state.", "r²SCAN can choose the wrong magnetic order, or give one to a crystal that really has none."], "caution": "Some of these results are doubtful; see the notes after them.", "structure": {"cell": {"a": 8.297, "b": 5.627, "c": 6.051, "beta": 103.25}, "sites": [["Ba", "2a", 0, 0, 0], ["Au", "2d", 0, 0.5, 0.5], ["F", "4i", 0.3349, 0, 0.1541], ["F", "8j", 0.1068, 0.2563, 0.3619]], "relaxed_in": "r²SCAN", "starting_structure": "a calculated one from the Alexandria database"}, "values": {"conductivity_W_per_m_K": null}, "ground_state": {"method": "r²SCAN", "program": "our DFT code", "energy_above_hull_meV_per_atom": 113, "magnetic_order": "antiferromagnetic", "kind_of_order_is_decided_in_this_method": false}, "notes_on_the_results": {"notes": ["No conductivity was calculated, since the Boltzmann equation needs every phonon to be real.", "There are imaginary modes at 6 of the 6 wavevectors that were calculated. The lowest calculated mode is 87i cm⁻¹ at q = (0, 0, 1/2). It has 100% of its kinetic energy on F. F moves furthest. So the crystal would distort at 0 K, unless zero-point motion prevents it. Heat can make such a structure stable, which harmonic phonons can't show.", "The remaining notes are on the crystal's structure and ground state.", "The crystal's relaxation moved far from the starting structure.", "Another structure of this formula, one from OQMD in space group P-1, lies 90 meV per atom below the crystal.", "The magnetic order is undecided, since the lowest states are too close to rank with confidence.", "The gap depends on the order: in r²SCAN and on the same k-points, another state, with a net moment of 1.0 μB per formula unit, has a gap that is 0.16 eV narrower.", "Without a U, the gap in r²SCAN of a compound with moments on an open d shell can be several times too narrow."]}, "run_times": {"this_property": ["Our DFT code, r²SCAN single point, 69 runs (spin-polarised): from 11 s (16 atoms, 96 k-points) to 1.9 min (32 atoms, 48 k-points) on 16 vCPUs, summing to 61 min.", "Our DFT code, PBEsol+U single point, 4 runs (16 atoms, spin-polarised): from 14 s (18 k-points, light settings) to 25 s (36 k-points) on 4 vCPUs (Intel Xeon), summing to 75 s.", "Our DFT code, PBEsol+U single point, 2 runs (16 atoms, spin-polarised): 16 s (120 k-points) and 26 s (144 k-points) on 16 vCPUs (Intel Xeon).", "Our DFT code, PBEsol+U search for the lowest filling of the orbitals, 2 runs (16 atoms, 9 k-points, spin-polarised, light settings): 11 to 14 s each on 4 vCPUs (Intel Xeon).", "Our DFT code, PBEsol+U relaxation, 2 runs (16 atoms, spin-polarised): 16 s (64 k-points, 2 steps) and 21 s (36 k-points, 15 steps) on 16 vCPUs (Intel Xeon).", "Our DFT code, PBEsol+U single point with band energies, 3 runs (16 atoms, 120 k-points, spin-polarised): from 16 s (bands at 130 k-points) to 31 s (bands at 60 k-points) on 16 vCPUs, summing to 69 s.", "Our DFT code, PBEsol+U DFPT permittivity and Born charges with their ground state (16 atoms, 72 k-points, further k-points of its own for the field's response, spin-polarised): 2.1 min on 16 vCPUs (Intel Xeon).", "phonopy, phonon spectrum and thermal properties from given force constants (8 atoms): 2 s on 4 vCPUs (Intel Xeon).", "phonopy, phonon density of states from given force constants (8 atoms): 2 s on 4 vCPUs (Intel Xeon).", "Together these used 18 vCPU-hours."]}}